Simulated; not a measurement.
{"material": "amorphous Ti₀.₉Dy₀.₁O₁.₉₅ on Ga₂AsP", "family": "amorphous insulators on silicon, germanium and other cubic channels", "design": {"channel": "Ga2AsP", "host": "Ti", "guest": "Dy", "share": 0.1, "nitrogen": 0}, "what": "one cell of amorphous Ti₀.₉Dy₀.₁O₁.₉₅", "formula": "Dy4Ti32O70", "method": "Quenched from the melt with the learned potential PET-MAD, which also gave the vibrations, and relaxed with its cell in r²SCAN (our DFT code). The gap with vibrations is from one snapshot, so its difference from the gap at rest is noisy. A gap is at Γ. It passes over one filled level for every 20 anions, and up to as many empty ones that are spread over fewer than ten atoms. The number of empty levels that are passed over is 1 in r²SCAN, 0 in HSE06, and in dielectric-dependent PBE0 0 at rest and 3 in the snapshot. So those four gaps may not all end on the same level. With no empty level passed over in each, and the same filled ones, the gaps would be 3.36, 4.56, 5.10 and 4.06 eV. Our DFT code is version 0.2.0, and VASP is version 6.6.1, in our patched build r10. PET-MAD gives forces in two ways, as the gradient of its energy and by a quicker direct prediction, which needn't agree with it. This cell was quenched with the gradient, and the glasses in the method's own check against measurements with the direct forces. The optical permittivity is from r²SCAN in VASP.", "check_against_measurements": {"summary": "This method failed its check, against internal photoemission from one group on 12 channels and photoemission from seven groups on silicon. Between channels, a change in the insulator's conduction edge over the channel's valence edge was 0.68 eV off (root mean square), where 0.5 was allowed and predicting no change gives 0.70. A change of insulator was 0.69 eV off for electrons, against 0.64, and 0.87 for holes, against 0.92. Without silica, both were about twice as far off as predicting no change. Against internal photoemission, the conduction edges of insulators other than silica lay 0.5 eV too low on silicon, on average, and 0.5 eV too high on germanium. Barriers for holes were 0.7 eV too high on average, and Al₂O₃'s and HfO₂'s on silicon 0.9 to 2.3 eV too high. Nine of the alloy channels weren't compared, SiGe among them. The channel's gap, which the barrier for electrons subtracts, is unchecked, as are the density, the permittivity and the bonds.", "properties": {}}, "known_limit": "Where our DFT code holds a lanthanide's 4f shell in the core, it uses pslibrary's PAW files with an added f projector. That projector was set by agreement with VASP, so a repeat in VASP isn't wholly independent.", "caveats": ["The learned potential treated Dy as Y. DFT has Dy with its 4f shell in the core, so the edges leave out any 4f levels.", "By our own rule, a cell is partly crystallised if its cations' strongest Bragg peak is over half a perfect crystal's. Glassy ones have 0.15 to 0.4 of it, and some lie between.", "The hybrid's gaps of these glasses can miss those of real films by about 2 eV either way. Silica's is 9.9 eV against a measured 8.9 (Afanas'ev and Stesmans, 2000)."], "quench_ps": 14.4, "partly_crystallised": false, "density_g_cm3": 3.791, "optical_permittivity_zz": 4.417, "gap_ev": {"r2scan": 3.453, "hse06": 4.562, "dielectric_dependent_pbe0": 5.101, "dielectric_dependent_pbe0_with_vibrations": null}, "cations": {"Dy": {"anions_around": 6.75, "median_bond_angstrom": 2.298}, "Ti": {"anions_around": 5.25, "median_bond_angstrom": 1.912}}, "largest_force_left_ev_angstrom": 0.062, "structure_from_learned_potential": {"lattice_angstrom": [[11.437, 0.0, 0.0], [0.0, 11.437, 0.0], [0.0, 0.0, 11.437]], "sites_fractional": [["Ti", 0.4291, 0.3866, 0.4836], ["Ti", 0.492, 0.588, 0.6505], ["Dy", 0.2271, 0.2064, 0.3194], ["O", 0.3121, 0.9782, 0.9405], ["O", 0.3055, 0.2853, 0.8918], ["Ti", 0.1957, 0.5682, 0.5918], ["O", 0.6884, 0.4629, 0.1178], ["Ti", 0.7963, 0.3349, 0.155], ["O", 0.4956, 0.6169, 0.2152], ["O", 0.838, 0.5325, 0.4873], ["O", 0.7331, 0.3962, 0.7765], ["O", 0.5087, 0.8394, 0.3535], ["O", 0.7657, 0.5888, 0.9223], ["Ti", 0.6562, 0.5835, 0.2108], ["O", 0.9365, 0.0711, 0.4555], ["O", 0.1418, 0.681, 0.6921], ["O", 0.5805, 0.314, 0.9118], ["O", 0.0102, 0.5861, 0.3464], ["O", 0.3765, 0.6444, 0.7462], ["Ti", 0.8935, 0.7031, 0.4444], ["O", 0.1932, 0.6677, 0.4667], ["Ti", 0.591, 0.333, 0.7422], ["O", 0.8881, 0.7736, 0.0243], ["O", 0.806, 0.6578, 0.2499], ["O", 0.9382, 0.7385, 0.5883], ["Ti", 0.2, 0.0485, 0.6283], ["Ti", 0.7157, 0.4374, 0.9302], ["Ti", 0.5072, 0.0502, 0.6495], ["O", 0.3546, 0.0395, 0.6688], ["Dy", 0.3364, 0.4953, 0.1897], ["Ti", 0.5574, 0.1581, 0.3784], ["O", 0.549, 0.9736, 0.7957], ["O", 0.2054, 0.7473, 0.9355], ["O", 0.6886, 0.8429, 0.9171], ["O", 0.4377, 0.1644, 0.2628], ["O", 0.5363, 0.6855, 0.5388], ["Ti", 0.0524, 0.7267, 0.0135], ["O", 0.8227, 0.3307, 0.0044], ["O", 0.6139, 0.051, 0.1055], ["Ti", 0.5124, 0.2056, 0.127], ["Ti", 0.4365, 0.4005, 0.9346], ["O", 0.9105, 0.4228, 0.2242], ["O", 0.0024, 0.8218, 0.8441], ["O", 0.4413, 0.4044, 0.763], ["Ti", 0.7351, 0.0703, 0.2029], ["Ti", 0.7121, 0.4281, 0.4706], ["O", 0.2088, 0.4424, 0.7107], ["Ti", 0.272, 0.1471, 0.9802], ["O", 0.3561, 0.2878, 0.5736], ["O", 0.3702, 0.5259, 0.5514], ["Ti", 0.8562, 0.891, 0.8977], ["O", 0.5757, 0.3048, 0.4403], ["O", 0.6865, 0.0667, 0.3518], ["O", 0.5586, 0.527, 0.9288], ["O", 0.4363, 0.1319, 0.0097], ["Ti", 0.0753, 0.9695, 0.4084], ["Ti", 0.6035, 0.8121, 0.4727], ["O", 0.3454, 0.3768, 0.3493], ["O", 0.8324, 0.3198, 0.4245], ["O", 0.1955, 0.8806, 0.3336], ["O", 0.0584, 0.2987, 0.3842], ["O", 0.2128, 0.1757, 0.1216], ["O", 0.0647, 0.0897, 0.2828], ["Ti", 0.9733, 0.445, 0.4223], ["O", 0.084, 0.8996, 0.0491], ["Ti", 0.1686, 0.9275, 0.9085], ["Ti", 0.3403, 0.667, 0.8997], ["O", 0.2808, 0.6732, 0.2509], ["O", 0.0825, 0.9262, 0.5653], ["O", 0.4894, 0.0795, 0.4878], ["O", 0.3379, 0.5285, 0.9843], ["O", 0.7511, 0.7748, 0.4389], ["Ti", 0.6313, 0.6744, 0.9218], ["O", 0.1261, 0.0886, 0.9273], ["Ti", 0.6565, 0.861, 0.7491], ["Dy", 0.02, 0.0711, 0.0912], ["O", 0.4418, 0.3518, 0.0955], ["Ti", 0.1429, 0.7327, 0.3289], ["O", 0.0716, 0.479, 0.5376], ["Ti", 0.2782, 0.3113, 0.7226], ["O", 0.9918, 0.8162, 0.3743], ["O", 0.8699, 0.1776, 0.201], ["O", 0.8052, 0.9071, 0.7422], ["Ti", 0.0256, 0.5338, 0.1706], ["O", 0.8164, 0.9328, 0.1972], ["O", 0.0716, 0.7011, 0.1717], ["Ti", 0.4165, 0.7633, 0.245], ["O", 0.6576, 0.7206, 0.1012], ["O", 0.8751, 0.0231, 0.9668], ["O", 0.1725, 0.1893, 0.693], ["O", 0.5806, 0.1893, 0.6849], ["O", 0.0179, 0.5716, 0.0119], ["O", 0.6024, 0.915, 0.5966], ["O", 0.1526, 0.4522, 0.1853], ["Dy", 0.5011, 0.9432, 0.9867], ["O", 0.1704, 0.9263, 0.7468], ["O", 0.2011, 0.0797, 0.466], ["Ti", 0.7972, 0.7809, 0.1521], ["O", 0.6575, 0.2443, 0.2004], ["O", 0.6156, 0.6978, 0.7558], ["O", 0.4677, 0.7467, 0.9405], ["Ti", 0.9393, 0.1894, 0.3632], ["O", 0.5913, 0.4512, 0.5993], ["O", 0.6491, 0.5059, 0.355], ["Ti", 0.0529, 0.8083, 0.685], ["O", 0.4119, 0.8609, 0.1349]]}, "structure_after_r2scan": {"lattice_angstrom": [[11.028, 0.045, 0.217], [0.045, 10.902, 0.053], [0.217, 0.053, 12.034]], "sites_fractional": [["Ti", 0.4299, 0.4094, 0.4821], ["Ti", 0.4937, 0.6409, 0.6331], ["Dy", 0.2248, 0.2255, 0.2975], ["O", 0.318, 0.9762, 0.9117], ["O", 0.3055, 0.2789, 0.8879], ["Ti", 0.1884, 0.5818, 0.5958], ["O", 0.6707, 0.4615, 0.1791], ["Ti", 0.7811, 0.3329, 0.1584], ["O", 0.4796, 0.6468, 0.2242], ["O", 0.8294, 0.5459, 0.4842], ["O", 0.7412, 0.3978, 0.7554], ["O", 0.4858, 0.8598, 0.3338], ["O", 0.7878, 0.5756, 0.9166], ["Ti", 0.6394, 0.6044, 0.2446], ["O", 0.9347, 0.0669, 0.4527], ["O", 0.1218, 0.7019, 0.6798], ["O", 0.5886, 0.2979, 0.884], ["O", 0.0341, 0.552, 0.3354], ["O", 0.3852, 0.6649, 0.7453], ["Ti", 0.857, 0.7241, 0.4536], ["O", 0.186, 0.6683, 0.4605], ["Ti", 0.5888, 0.3436, 0.7258], ["O", 0.8896, 0.7556, 0.0199], ["O", 0.7949, 0.6618, 0.2884], ["O", 0.9062, 0.7582, 0.5885], ["Ti", 0.1984, 0.0558, 0.6226], ["Ti", 0.7255, 0.4201, 0.9047], ["Ti", 0.5167, 0.0424, 0.6561], ["O", 0.3521, 0.0267, 0.6593], ["Dy", 0.3577, 0.4941, 0.1829], ["Ti", 0.5517, 0.1529, 0.3762], ["O", 0.5536, 0.9598, 0.7888], ["O", 0.2219, 0.7445, 0.9257], ["O", 0.6953, 0.8281, 0.9069], ["O", 0.4248, 0.1488, 0.2724], ["O", 0.4835, 0.7727, 0.5454], ["Ti", 0.0613, 0.7225, 0.0091], ["O", 0.7896, 0.3168, 0.0134], ["O", 0.6157, 0.0268, 0.1095], ["Ti", 0.5039, 0.1783, 0.1363], ["Ti", 0.4452, 0.3783, 0.9341], ["O", 0.9216, 0.4134, 0.1824], ["O", 0.0182, 0.8091, 0.8616], ["O", 0.4398, 0.4137, 0.7735], ["Ti", 0.7346, 0.0502, 0.2055], ["Ti", 0.6984, 0.4385, 0.4714], ["O", 0.2075, 0.463, 0.717], ["Ti", 0.2738, 0.1387, 0.9759], ["O", 0.364, 0.3076, 0.5819], ["O", 0.368, 0.5518, 0.5493], ["Ti", 0.8632, 0.8822, 0.9092], ["O", 0.5776, 0.2993, 0.4408], ["O", 0.6757, 0.0361, 0.3481], ["O", 0.5812, 0.5083, 0.9506], ["O", 0.4441, 0.1225, 0.0067], ["Ti", 0.0907, 0.9753, 0.4099], ["Ti", 0.5712, 0.8818, 0.456], ["O", 0.3566, 0.3873, 0.3513], ["O", 0.8265, 0.3268, 0.4138], ["O", 0.2089, 0.8698, 0.3234], ["O", 0.0557, 0.2984, 0.3891], ["O", 0.2182, 0.1585, 0.1168], ["O", 0.0673, 0.089, 0.2833], ["Ti", 0.9752, 0.4439, 0.4383], ["O", 0.1017, 0.8856, 0.0503], ["Ti", 0.164, 0.9262, 0.8937], ["Ti", 0.3559, 0.6556, 0.8963], ["O", 0.2458, 0.6604, 0.2251], ["O", 0.0862, 0.9228, 0.5599], ["O", 0.4986, 0.0515, 0.4865], ["O", 0.3484, 0.5156, 0.9838], ["O", 0.7141, 0.799, 0.4409], ["Ti", 0.6588, 0.6654, 0.9679], ["O", 0.1192, 0.087, 0.9354], ["Ti", 0.6821, 0.8548, 0.733], ["Dy", 0.024, 0.0594, 0.1019], ["O", 0.453, 0.3345, 0.0936], ["Ti", 0.1272, 0.7152, 0.3322], ["O", 0.0637, 0.4822, 0.5513], ["Ti", 0.281, 0.3244, 0.7241], ["O", 0.9838, 0.8111, 0.3781], ["O", 0.8638, 0.1717, 0.2067], ["O", 0.8471, 0.8981, 0.7514], ["Ti", 0.0557, 0.5071, 0.1726], ["O", 0.8495, 0.9244, 0.1965], ["O", 0.0155, 0.6983, 0.1764], ["Ti", 0.3674, 0.7972, 0.2448], ["O", 0.6897, 0.7066, 0.1134], ["O", 0.8757, 0.0166, 0.9813], ["O", 0.1726, 0.2024, 0.6872], ["O", 0.5811, 0.1925, 0.6713], ["O", 0.0829, 0.5571, 0.027], ["O", 0.6455, 0.9398, 0.6031], ["O", 0.1796, 0.4023, 0.195], ["Dy", 0.5073, 0.9317, 0.9749], ["O", 0.1291, 0.9585, 0.7456], ["O", 0.2026, 0.0874, 0.4602], ["Ti", 0.8556, 0.759, 0.1745], ["O", 0.6441, 0.2214, 0.2156], ["O", 0.6326, 0.7013, 0.7078], ["O", 0.4885, 0.7286, 0.9485], ["Ti", 0.9333, 0.1873, 0.36], ["O", 0.5861, 0.4648, 0.5954], ["O", 0.6048, 0.5323, 0.3894], ["Ti", 0.0173, 0.8308, 0.684], ["O", 0.3897, 0.8746, 0.1238]]}, "notes_on_the_results": {"why_null": "Values of dielectric_dependent_pbe0_with_vibrations that aren't known to be sound are left out."}, "run_times": ["r²SCAN and HSE06 on the channel's crystal in our DFT code (8 atoms): 49 s on 16 vCPUs (AMD EPYC).", "melt and quench of the insulator on the channel with PET-MAD, 10 runs (224 atoms): 510 to 1,160 s each on 16 vCPUs (AMD EPYC, Intel Xeon).", "r²SCAN relaxation of the stack in our DFT code, 10 runs (224 atoms): 182 to 476 s each on 16 vCPUs (AMD EPYC, Intel Xeon).", "melt, quench and vibrations of the glass with PET-MAD, on its energy's gradient, 6 runs (106 atoms): 3,571 to 3,688 s each on 4 vCPUs (AMD EPYC).", "r²SCAN relaxation of the glass in our DFT code, 6 runs (106 atoms): 154 to 580 s each on 16 vCPUs (AMD EPYC).", "levels of the glass in our DFT code, once with HSE06 and twice with dielectric-dependent PBE0, 6 runs (106 atoms): 345 to 562 s each on 16 vCPUs (AMD EPYC, Intel Xeon)."]}